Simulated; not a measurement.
{"formula": "MgCoCr4O8", "space_group": "I-4m2", "property": "piezoelectric response", "method": {"name": "r²SCAN+U (U = 2.3 eV on Co and 1 eV on Cr), from the Berry phases and stresses of strained cells, the Born charges and the vibrations at Γ, at 0 K, with those charges from Berry phases, and with the electronic permittivity in HSE06, in its magnetic order and averaged over that order's domains", "program": "dft", "known_error": "In our tests of r²SCAN on three crystals like wurtzite, d₃₃ was 2 to 20% from the measured one, and a soft crystal's coefficients, or those whose electrons' and atoms' parts largely cancel, can be much further off; none of those tests was on a magnet."}, "notes": ["Perturbation theory here doesn't take r²SCAN with spin, so the electronic permittivity, on which k² and g rest in part, is HSE06's. In our tests HSE06's electronic permittivity was 5% below the measured one in MnO, and 7 to 25% below PBEsol+U's in four oxides.", "The coefficients are the independent ones of one structural domain, in Voigt's notation, with x along a and y in the plane of a and b. e is for a held strain, and d for a free crystal. Both change sign in the inverted crystal.", "The remaining notes are on the crystal's structure and ground state.", "In our tests on oxides, the gap in r²SCAN with a U missed measured ones by 0.5 eV on average, and was about as often too wide as too narrow.", "r²SCAN+U can choose the wrong magnetic order, or give one to a crystal that really has none."], "caution": "The crystal's structure or ground state is in some doubt; see the notes after the results.", "values": {"largest_longitudinal_e_C_per_m2": 0.15, "largest_longitudinal_d_pC_per_N": 0.8, "largest_shear_d_pC_per_N": 1.5, "size_of_hydrostatic_d_pC_per_N": 0.0, "largest_longitudinal_g_mV_m_per_N": 9.7, "largest_thickness_coupling_k2_percent": 0.1, "largest_shear_thickness_coupling_k2_percent": 0.2, "largest_clamped_film_e31f_C_per_m2": 0.15, "largest_harvesting_figure_GPa": 0.3, "e_C_per_m2": {"e15": 0.12, "e31": 0.15}, "d_pC_per_N": {"d15": 1.3, "d31": 0.8}, "elastic_constants_GPa": {"C11": 315, "C12": 114, "C13": 155, "C33": 257, "C44": 93.6, "C66": 54.7}}, "structure": {"cell": {"a": 5.915, "c": 8.311}, "sites": [["Mg", "2a", 0, 0, 0], ["Co", "2c", 0, 0.5, 0.25], ["Cr", "8i", 0.2504, 0, 0.3743], ["O", "8i", 0.2263, 0, 0.6139], ["O", "8i", 0.2734, 0, 0.1347]], "relaxed_in": "r²SCAN+U (U = 2.3 eV on Co and 1 eV on Cr)", "starting_structure": "a calculated one from the Open Quantum Materials Database"}, "ground_state": {"method": "r²SCAN+U", "program": "dft", "energy_above_hull_meV_per_atom": 1, "magnetic_order": "antiferromagnetic"}, "notes_on_the_results": {"notes": ["The longitudinal e is largest in size along (x, y, z) = (0.82, 0.00, 0.58), at +0.15 C/m². Of that, +0.11 comes from the electrons with the atoms held, and +0.04 from the atoms' shifts.", "A plate's most nearly longitudinal thickness vibration has a coupling k² of up to 0.1%, with the plate's normal along (x, y, z) = (0.81, 0.00, 0.59). Along it, the static permittivity with the cell held is 9.1, and the stiffness against stretching is 320 GPa. A shear thickness vibration's k² is up to 0.2%, with the normal along (x, y, z) = (0.49, 0.49, 0.72). Its motion is along (x, y, z) = (0.71, −0.71, 0.00), with an e of 0.14 C/m² in size and a stiffness at zero field of 96.9 GPa. The static permittivity along that normal is 9.1.", "In a film that its substrate holds in the plane, the transverse coefficient e₃₁,f, which is the charge on its faces for a stretch in the plane, is up to 0.15 C/m² in size, with the film's normal along c. With that normal, e₃₁,f is −0.15 C/m² for a stretch along (x, y, z) = (0.00, 1.00, 0.00), against +0.15 for one across that. Of the −0.15, −0.10 comes from the electrons with the atoms held, and −0.05 from the atoms' shifts, to which the vibration at 280 cm⁻¹ (55% Mg, 23% Cr and 19% O, by kinetic energy) gives −0.10. The harvesting figure e₃₁,f²/ε is up to 0.30 GPa, with the normal along c, where the film's relative permittivity is 9.0.", "In size, the largest longitudinal d is 0.8 pC/N, along (x, y, z) = (0.82, 0.00, 0.58). The largest voltage coefficient g of a plate with electrodes on its faces, which is d over the free crystal's permittivity, both along its normal, is 9.7 mV m/N, along (x, y, z) = (0.81, 0.00, 0.58). The largest shear coefficient of any cut is 1.5 pC/N in size, with the field along c, and the shear in the plane normal to the field. The crystal isn't polar, so an equal pressure on all sides gives no polarisation.", "For comparison, the crystal was relaxed again and calculated wholly in PBEsol, with a U of 3.32 eV on Co and 2.8 eV on Cr. Its volume there is 0.6% smaller. Its gap on the k-mesh is then 2.51 eV. That gives a largest longitudinal e of 0.22 C/m² and d of 1.2 pC/N. That relaxation, and any run in PBEsol with phonons or Berry phases, count in this record's times, but not in its values.", "The remaining notes are on the crystal's structure and ground state.", "The crystal's structure is within 0.1 Å of space group F-43m.", "In rougher runs, whose k-points may differ, another magnetic order lies only 0.5 meV per Co or Cr atom above the one that is given, and has a gap in r²SCAN+U that is about 0.3 eV narrower.", "In its magnetic order, a distortion strains the crystal by up to 0.4% and shifts atoms by up to 0.01 Å, which is averaged out in the structure that is given."]}, "run_times": {"this_property": ["r²SCAN+U finite-difference Γ-point phonons with their ground state (28 atoms, 32 k-points, spin-polarised): 27 min on 16 vCPUs (Intel Xeon).", "r²SCAN+U single point with Berry-phase polarisation, 60 runs (28 atoms, spin-polarised): from 12 s (48 k-points) to 2.3 min (75 k-points) on 16 vCPUs, summing to 34 min.", "HSE06 single point (28 atoms, 15 k-points, spin-polarised): 2.5 min on 16 vCPUs (AMD EPYC).", "HSE06 DFPT permittivity and Born charges with their ground state (28 atoms, 15 k-points, further k-points of its own for the field's response, spin-polarised): 3.2 min on 32 vCPUs (Intel Xeon).", "PBEsol+U single point, 2 runs (28 atoms, 32 k-points, spin-polarised): 24 to 27 s each on 4 vCPUs (AMD EPYC).", "PBEsol+U single point (28 atoms, 192 k-points, spin-polarised): 34 s on 16 vCPUs (AMD EPYC).", "PBEsol+U search for the lowest filling of the orbitals (28 atoms, 15 k-points, spin-polarised, light settings): 63 s on 4 vCPUs (AMD EPYC).", "PBEsol+U relaxation (28 atoms, 32 k-points, spin-polarised, 5 steps): 19 s on 16 vCPUs (AMD EPYC).", "PBEsol+U single point with band energies, 3 runs (28 atoms, 192 k-points, spin-polarised): from 40 s (bands at 43 k-points) to 54 s (bands at 87 k-points) on 16 vCPUs (AMD EPYC), summing to 2.3 min.", "PBEsol+U DFPT Γ-point phonons, permittivity and Born charges with their ground state (28 atoms, 64 k-points, further k-points of its own for the field's response, spin-polarised): 2.3 min on 16 vCPUs (AMD EPYC).", "PBEsol+U single point with Berry-phase polarisation, 9 runs (28 atoms, 75 k-points, spin-polarised): 10 to 32 s each on 16 vCPUs, summing to 3.0 min.", "Together these used 21 vCPU-hours."]}}